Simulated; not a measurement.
{"formula": "CaZnSi2O6", "space_group": "C2/c", "property": "point defect", "of": {"defect": "Si on Zn's site"}, "method": {"name": "r²SCAN supercell at one k-point, searched from several starting structures in PBEsol, corrected for its size, and set against HSE06's band edges", "program": "VASP 6.6.1, with our DFT code for the band edges and the permittivity, and pydefect 0.10.1 for the correction", "known_error": "This sort of defect wasn't checked systematically, but donors' levels deeper than 0.1 eV were 0.4 eV from measured ones on average, and anion vacancies' 0.6 eV; formation energies were 0.5 eV off for Schottky and Frenkel pairs, nearly all in halides, and a like calculation of neutral oxygen vacancies was 0.8 eV off."}, "notes": ["Charges from +2 to 0 were calculated, in a supercell of 80 atoms whose images lie 9.8 Å apart. There, at one mean-value k-point, away from Γ, VASP relaxed eleven defect structures with PBEsol, and then, with r²SCAN, the best at each charge that the defect held. A relaxation stops, often at its first step in the second functional, once it is predicted to gain under 4 meV more in the first or 8 meV in the second, and that gain is counted. One that runs out of steps may have up to 50 meV left. The size correction (after Kumagai and Oba) uses a static permittivity of 8.1 to 10.8 by axis.", "The remaining notes are on the crystal's structure and ground state.", "The gap in r²SCAN is typically 20 to 30% too narrow, by our tests."], "caution": "Some of these results are doubtful; see the notes after them.", "structure": {"cell": {"a": 9.815, "b": 8.95, "c": 5.256, "beta": 105.93}, "sites": [["Ca", "4e", 0, 0.2009, 0.25], ["Zn", "4e", 0, 0.5943, 0.25], ["Si", "8f", 0.2136, 0.0927, 0.7699], ["O", "8f", 0.1164, 0.4111, 0.1439], ["O", "8f", 0.1396, 0.2492, 0.6775], ["O", "8f", 0.1499, 0.0186, 0.005]], "relaxed_in": "r²SCAN", "starting_structure": "a measured one from the Crystallography Open Database"}, "values": {"host_band_gap_eV": 6.17, "stable_charges": [2, 0], "further_charges_may_be_stable": true, "transition_levels": [{"charges": "+2/0", "above_valence_band_eV": 5.04, "below_conduction_band_eV": 1.14}], "formation_energy_with_fermi_level_at_valence_band_top_eV": {"+2": -4.81, "+1": 0.51, "0": 5.27}, "formation_energy_with_fermi_level_in_mid_gap_eV": 1.37, "growth_for_these_energies": {"favours_the_defect": "most", "chemical_potentials_from_elements_at_0_K_eV": {"Si": -2.29, "Zn": 0.0}, "in_equilibrium_with": ["the phases into which the crystal would decompose, in its place", "elemental Zn", "solid SiO₂ from the Materials Project", "solid Zn₂SiO₄ from the Materials Project"]}, "opposite_growth": {"chemical_potentials_from_elements_at_0_K_eV": {"Si": -6.86, "Zn": -2.29}, "in_equilibrium_with": ["the phases into which the crystal would decompose, in its place", "O₂ gas at 1000 K and 1 bar", "solid SiO₂ from the Materials Project", "solid Zn₂SiO₄ from the Materials Project"], "adds_to_formation_energy_eV": 2.29}, "capture_of_a_carrier": {"charge_before": 0, "captures": "hole", "zero_phonon_line_eV": 4.76, "relaxation_energy_eV": 1.71, "mean_phonon_energy_meV": 72, "huang_rhys_factor": 23.8, "classical_barrier_to_nonradiative_capture_eV": 1.36, "emission_peak_if_radiative_eV": 3.05, "emission_width_at_300_K_eV": 0.88}}, "ground_state": {"method": "r²SCAN", "program": "our DFT code", "energy_above_hull_meV_per_atom": 10, "magnetic_order": "none"}, "notes_on_the_results": {"notes": ["Aligned by the mean electrostatic potential, HSE06's valence-band top lies 0.92 eV below r²SCAN's, and its conduction-band bottom 0.29 eV above r²SCAN's, whose gap is 4.97 eV with the supercell's settings. Unless it is said below, a deep level stays put while those edges move, so its depth changes by that edge's shift.", "The level (+2/0) takes more than one electron at once (negative U), and there the charge +1 lies 0.28 eV higher.", "At a charge of +2, it has 6 O at 1.81 to 1.87 Å, where Zn had 6 O at 2.07 to 2.16 Å. At a charge of 0, it has 3 O at 1.82 to 1.89 Å, where Zn had 6 O at 2.07 to 2.16 Å (of which 3 O are now 2.51 to 2.77 Å away), and lies 0.3 Å off the site.", "These energies put the crystal 10 meV per atom above its competing phases of other formulas, which is within the functional's error, so it is taken as level with them, which narrows the chemical potentials' range or fixes them.", "At a charge of 0 the defect can capture a hole from the valence-band top, which frees 4.76 eV. The atoms then move, by 3.4 amu^½ Å in mass-weighted distance, and give 1.71 eV to phonons, so the emission peaks at 3.05 eV. Of that relaxation, 0.43 eV is the correction for the cell's size, mostly for the ions' polarisation beyond it. The motion and its forces are only those within the cell. By the forces that set off that motion, the phonons' mean energy is 72 meV, and so the Huang–Rhys factor is 24. That makes the band 0.83 eV wide at half its height in the cold, and 0.88 eV at 300 K. The two states' parabolas cross 1.4 eV up, which is the classical barrier to capture without light. Any error in HSE06's gap passes into these energies. This capture is at the level (+1/0), 4.76 eV above the valence-band top and 1.41 eV below the conduction-band bottom. That isn't among the levels above, since the state at a charge of +1 misses being stable by 0.28 eV where it comes nearest. In that state, with one unpaired electron and 53% of the atoms' spin on one Si, it has 4 O at 1.72 to 1.97 Å, where Zn had 6 O at 2.07 to 2.16 Å (of which 2 O are now 2.47 to 2.58 Å away), and lies 0.3 Å off the site. Stiff modes rule the phonons' mean energy, so the Huang–Rhys factor is a lower bound. The hole is taken from its band's edge, though by this method it first traps itself in this crystal, by 0.58 eV, which would lower the zero-phonon line by as much. In our tests in GaN, this method's emission peaks were 0.15 to 0.9 eV too low.", "No run was made at a negative charge, since the search stops where PBEsol shows no level of the defect's own for more electrons, so such a state isn't ruled out.", "O₂ is taken as no richer than at 1000 K and 1 bar, and all else is at 0 K. With the Fermi level less than 2.40 eV above the valence-band top its energy is below zero, so it would form until it had pushed the Fermi level back.", "Only the nearest neighbours are listed, so longer bonds may be left out. HSE06 often makes so wide a gap too narrow, by a few tenths of an eV or, in the widest, by over 2 eV, so levels may lie further from one edge or both than is given, and one just inside the true gap may be missed. The edges' error also passes into the formation energies of charged states, and of those with a shallow or localised carrier."]}, "run_times": {"this_property": ["Our DFT code, r²SCAN single point (20 atoms, 45 k-points): 12 s on 4 vCPUs (AMD EPYC).", "Our DFT code, HSE06 single point with band energies (20 atoms, 30 k-points, bands at 2 k-points): 49 s on 16 vCPUs (AMD EPYC).", "Our DFT code, r²SCAN single point with band energies (20 atoms, 90 k-points, bands at 4 k-points): 29 s on 4 vCPUs (AMD EPYC).", "Our DFT code, r²SCAN DFPT Γ-point phonons, permittivity and Born charges with their ground state (20 atoms, 45 k-points, further k-points of its own for the field's response): 28 s on 16 vCPUs (AMD EPYC).", "pydefect, finite-size charge corrections, 10 runs: 2 to 3 s each on 4 vCPUs (AMD EPYC), summing to 29 s.", "Its runs, timed or not, include those on the perfect crystal, and any on an element, but not those behind its hull of competing phases."]}}